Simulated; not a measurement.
{"formula": "K4Pu3SbS8", "space_group": "R-3m", "property": "effective masses", "method": {"name": "r²SCAN+rVV10 without spin–orbit coupling or phonons, as the bare bands' conductivity masses, averaged over each edge's carriers at 300 K", "program": "The DFT code and BoltzTraP2 26.3.1"}, "notes": ["A carrier's mass is the harmonic mean over directions.", "The distance to the next band is the least at one k-point, among the states within 0.1 eV of the edge.", "A density-of-states mass is that of one band with both spins which would hold as many carriers.", "The moments are held in their order, which a real crystal may have lost at 300 K. Another order, even of nearly the same energy, can halve or double a heavy mass.", "Values are capped at 50 mₑ. A heavier mass is only rough, and the interpolation's noise can make it far too light.", "The calculated cell is nearly 4 copies of a smaller one. That folds the bands, so the next band can be the same one, brought from another wavevector.", "In reality an actinide's 5f bands are much changed by spin–orbit coupling and by correlation, which are left out, so the figures for any edge that is made of them are only a rough guide.", "The remaining notes are on the crystal's structure and ground state.", "A partly filled 5f shell has several states in r²SCAN, and a calculation can end in one that is up to 0.1 eV per atom above the lowest, with another gap and another ranking of the magnetic orders.", "r²SCAN puts the filled 5f levels of plutonium too high and the empty ones too low, so the real gap may be much wider than r²SCAN's.", "With spin–orbit coupling a gap in r²SCAN+rVV10 is usually too narrow, so it needn't be nearer the real one than the gap without.", "r²SCAN+rVV10 can choose the wrong magnetic order, or give one to a crystal that really has none."], "caution": "Some of these results are doubtful; see the notes after them.", "structure": {"cell": {"a": 8.238, "c": 21.654}, "sites": [["K", "3a", 0, 0, 0], ["K", "9e", 0.5, 0, 0], ["Pu", "9d", 0.5, 0, 0.5], ["Sb", "3b", 0, 0, 0.5], ["S", "6c", 0, 0, 0.2358], ["S", "18h", 0.1678, 0.8322, 0.0982]], "relaxed_in": "r²SCAN+rVV10", "starting_structure": "a calculated one from the Alexandria database"}, "values": {"electron_mass_mₑ": 11, "electron_masses_by_direction_mₑ": {"in the ab plane": 7.9, "along c": "over 50"}, "electron_density_of_states_mass_mₑ": 15, "effective_density_of_conduction_states_at_300_K_per_cm3": 1.5e+21, "distance_to_the_next_conduction_band_of_its_spin_eV": 0.0, "distance_to_the_conduction_bottom_of_the_other_spin_eV": 0.57, "hole_mass_mₑ": "over 50", "hole_masses_by_direction_mₑ": {"in the ab plane": "over 50", "along c": "over 50"}, "hole_density_of_states_mass_mₑ": 21, "effective_density_of_valence_states_at_300_K_per_cm3": 2.5e+21, "distance_to_the_next_valence_band_of_its_spin_eV": 0.0, "distance_to_the_valence_top_of_the_other_spin_eV": 0.98}, "ground_state": {"method": "r²SCAN+rVV10", "program": "dft", "energy_above_hull_meV_per_atom": 6, "magnetic_order": "ferromagnetic", "kind_of_order_is_decided_in_this_method": false}, "notes_on_the_results": {"notes": ["Electrons: 7.88 mₑ in the ab plane and 82 along c, with a harmonic mean of 11.3. Their density-of-states mass, that of one band with both spins which would hold as many carriers as all their valleys do, is 15.1 mₑ. At the edge's own wavevector, the next band of its spin lies 0.06 eV higher. Among the states within 0.1 eV of the edge, that vertical distance falls to zero. The other spin's edge lies about 0.57 eV higher.", "Holes: 67 mₑ in the ab plane and 1700 along c, with a harmonic mean of 99. Their density-of-states mass, that of one band with both spins which would hold as many carriers as all their valleys do, is 21.5 mₑ. At the edge's own wavevector, the next band of its spin lies 0.07 eV lower. Among the states within 0.1 eV of the edge, that vertical distance falls to zero. The other spin's edge lies about 0.98 eV lower.", "The gap of these bands, 0.86 eV, is well under HSE06's, 2.43, so their edges may be other states than the real ones, or have other shapes.", "The remaining notes are on the crystal's structure and ground state.", "The ground state's moments on plutonium are the spins alone, without the orbital moments that spin–orbit coupling brings. The real moments on plutonium, and their order, may be quite different, or they may vanish.", "The magnetic order is undecided, since the lowest states are too close to rank with confidence."], "on_the_method": {"known_error": "We have no test on magnets or on bands as narrow as its electrons' and holes', whose masses depend strongly on the functional, and whose real carriers often hop as small polarons."}}, "run_times": {"this_property": ["r²SCAN+rVV10 single point with band energies, 6 runs (16 atoms, 98 k-points, spin-polarised): from 44 s (bands at 1 k-point) to 3.2 min (bands at 320 k-points) on 16 vCPUs (Intel Xeon), summing to 10 min.", "BoltzTraP2, band interpolation and Boltzmann transport (16 atoms, 16 bands, 354 irreducible k-points): 6 s on 4 vCPUs (AMD EPYC).", "Together these used 2.8 vCPU-hours."]}}